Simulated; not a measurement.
{"material": "amorphous SiO₂/largely crystalline HfO₂ with an oxide layer of 50% Be and 50% P, at 3.6×10¹⁴ cations/cm²", "family": "thinner and thicker dipole layers between amorphous silica and largely crystalline hafnia", "design": {"dopant": "P", "codopant": "Be", "share": 50, "cations": 4}, "added_cations_1e14_per_cm2": {"Be": 1.81, "P": 1.81}, "method": "Learned potentials made this structure. NEP89 quenched the two films, and PET-MAD relaxed them, and then, with every mass set to 25 u, melted the middle of the stack at 5000 K, held it at 3200 K for 4.5 ps, cooled it to 1400 K in 9 ps and then to 100 K, and relaxed it. r²SCAN at 500 eV (PAW, Γ point, dipole correction) then relaxed it for up to 12 steps, towards 0.12 eV/Å. Atoms tagged 0 stayed where the potentials put them, and those tagged 2 moved as one body. The undoped stacks' and crystalline oxides' values were calculated beforehand in the DFT code, with the same PAW files. A threshold shift is the vacuum step of a blank, which is the same stack with a layer of HfO₂, less this stack's. In trials with P alone, at eight cations a cell, no chain of bonds joined the silica to the hafnia in 3 of 16 cells. The shift of such a cell is that of two separate faces with the oxide between them, and not of a bonded gate stack. The blank's layer has as many cations as this one. What HSE06 adds to the blank is taken from a blank with eight. No cell was tested for whether bonds still join the silica to the hafnia.", "check_against_measurements": "At this dose the method failed its check. With La, Al and Y, mean shifts from the blank were 0.165 V off, where predicting no shift gives 0.166, though the three came out in the measured order. From the stack with no layer, which wasn't the check's zero, they were 0.05 V off. The measured values were interpolated or scaled from other doses, and the other elements and quantities are unchecked at this one. No measured shift was compared for Be. No measured shift was compared for P.", "limits": "There is no silicon channel, gate metal or fixed charge, and the layer was put at the interface by hand. The potentials have no explicit long-range electrostatics. PET-MAD's energies favour large dipoles more than r²SCAN's do, so it probably exaggerates differences between layers. The slab's free faces can set its gap. The melt's height is fixed by an assumed volume for each oxide, which the added thickness mostly repeats.", "note": "This is one small glass. Its step scatters from glass to glass by 0.6 to 1.2 V, depending on the layer, so only the mean of many is a prediction. A state's shares are as the DFT code divides it among the atoms, and another division would give other shares.", "zero_of_the_shifts": "The blank only adds HfO₂ to HfO₂, which should shift nothing, yet its vacuum step lies 0.21 ± 0.05 V from that of the stack with no layer, for an unknown cause. So the zero of these shifts is unsure by about that much, and those from the blank were mostly more negative than the measured ones. This layer's mean shift is negative from the blank and positive from the stack with no layer, so the calculation doesn't show which way it moves a threshold.", "threshold_shift_of_all_cells_V": {"mean": -0.17, "standard_error": 0.089, "cells": 127, "mean_from_the_stack_with_no_layer": 0.041}, "r2SCAN": {"vacuum_step_hafnia_less_silica_eV": -1.41, "slab_gap_eV": 3.812, "highest_filled_state_shares": {"O": 0.95, "Si": 0.03, "Hf": 0.01, "P": 0.0, "Be": 0.02}, "lowest_empty_state_shares": {"O": 0.46, "Si": 0.0, "Hf": 0.53, "P": 0.0, "Be": 0.0}, "threshold_shift_V": -0.465, "largest_force_left_eV_per_angstrom": 0.099, "dopants": {"Be": {"effective_coordination_number": 2.96, "oxygen_bond_angstrom": 1.545, "share_of_its_oxygens_on_Si": 0.17, "share_of_its_oxygens_on_Hf": 0.33}, "P": {"effective_coordination_number": 3.99, "oxygen_bond_angstrom": 1.531, "share_of_its_oxygens_on_Si": 0.25, "share_of_its_oxygens_on_Hf": 0.38}}, "Si_O_Si_bridges": 41, "oxygens_on_one_Si": 14, "O_O_bonds": 0}, "structure_from_the_learned_potentials": {"cell_angstrom": [10.5, 10.5, 28.0], "elements": "O Si Si Si O O O Si O O O Si Si O Si O Si Si Si O Si O O Si O O O Si Si O O O O O Si O O Si O O Si O O O O Si O O Si O O O O Si O Si O O O Si Si O O Si O O O O O O O O Hf O O Hf O O O O Hf O O Hf Hf O Hf O O O Hf O Hf O O O O O Hf O Hf O O O Hf O O Hf O O Hf Hf O O Hf O O O O Hf Hf O O O O Hf O Hf O O Hf O O O Hf O O O Hf O Hf O O Hf O O O P Be O Be O O P O", "tags": "11100011111001000110111001011001110001011000001100101011000001110010000121212211121221122211111221212111221211112122221122111122221211222222112111111111111", "positions_angstrom": [[10.357, 5.907, 12.247], [4.503, 3.007, 11.042], [6.597, 7.013, 9.26], [1.159, 3.825, 6.075], [6.919, 7.622, 6.09], [6.469, 1.469, 6.312], [10.381, 4.287, 10.053], [10.045, 4.473, 11.641], [6.866, 1.524, 14.054], [7.584, 0.893, 11.409], [4.404, 9.813, 11.321], [8.874, 3.632, 6.4], [10.361, 4.846, 8.576], [4.036, 2.298, 14.908], [3.841, 4.795, 5.879], [1.033, 4.197, 7.662], [7.846, 0.888, 6.989], [8.304, 1.319, 9.991], [3.545, 0.075, 10.177], [4.77, 3.497, 5.48], [7.409, 4.129, 10.568], [9.862, 0.819, 10.178], [9.334, 0.94, 13.441], [8.081, 8.376, 6.974], [1.217, 0.791, 8.312], [8.409, 4.321, 11.808], [1.856, 8.238, 7.492], [6.982, 2.938, 14.904], [0.554, 10.468, 9.516], [8.982, 2.022, 6.694], [10.392, 9.069, 8.944], [3.892, 3.094, 12.489], [5.621, 7.646, 10.399], [6.042, 3.464, 11.106], [2.26, 1.358, 7.209], [3.602, 4.779, 7.478], [3.718, 9.927, 8.702], [0.32, 1.806, 17.548], [2.317, 4.683, 5.286], [8.081, 2.901, 9.714], [4.377, 3.572, 13.97], [7.567, 8.204, 8.534], [1.594, 2.268, 6.06], [10.159, 4.002, 5.449], [4.715, 6.122, 5.557], [6.066, 3.047, 6.363], [3.162, 7.829, 11.96], [4.127, 1.553, 10.403], [0.318, 7.854, 7.968], [0.245, 6.421, 8.741], [7.432, 9.617, 13.361], [8.157, 9.908, 6.433], [2.67, 3.934, 16.667], [4.162, 3.597, 8.42], [9.544, 7.678, 18.229], [4.672, 8.2, 11.586], [7.372, 3.883, 5.838], [3.384, 2.216, 8.021], [7.768, 0.681, 8.575], [3.17, 9.232, 7.326], [5.41, 7.195, 6.567], [3.895, 4.027, 9.932], [7.237, 5.603, 9.824], [7.816, 0.68, 13.036], [5.585, 6.609, 8.082], [2.811, 0.039, 6.432], [1.896, 10.316, 10.588], [9.612, 7.793, 6.847], [8.996, 4.578, 7.723], [4.389, 8.449, 6.635], [5.712, 3.369, 7.935], [5.597, 8.016, 12.913], [4.284, 0.014, 22.285], [4.204, 2.359, 18.601], [5.757, 0.015, 20.9], [4.679, 0.332, 18.873], [2.992, 8.771, 22.657], [8.277, 7.013, 20.706], [6.915, 7.731, 14.917], [8.036, 5.916, 16.629], [0.292, 2.156, 13.915], [8.28, 3.514, 20.707], [1.025, 8.883, 19.14], [4.285, 3.514, 22.288], [6.869, 5.267, 21.192], [1.808, 0.932, 13.518], [2.068, 5.271, 15.376], [5.752, 7.015, 20.898], [0.186, 1.764, 22.708], [0.185, 8.765, 22.71], [9.515, 9.575, 19.078], [0.468, 5.8, 16.67], [2.719, 3.757, 18.55], [1.417, 2.052, 18.768], [4.476, 4.926, 18.645], [3.031, 0.015, 20.699], [5.432, 8.763, 22.713], [7.496, 8.833, 19.106], [9.537, 3.514, 22.288], [6.574, 3.04, 16.502], [1.618, 5.269, 21.186], [6.473, 1.561, 19.081], [6.019, 7.116, 17.376], [3.604, 4.938, 14.228], [1.622, 1.766, 21.185], [0.501, 7.018, 20.895], [7.038, 5.094, 19.106], [6.872, 1.764, 21.193], [9.914, 3.143, 17.347], [1.608, 5.421, 19.095], [2.244, 9.433, 12.94], [7.754, 6.884, 18.508], [5.757, 3.515, 20.901], [2.92, 7.018, 17.233], [1.621, 8.767, 21.184], [0.506, 0.016, 20.894], [0.183, 5.266, 22.711], [5.43, 5.266, 22.714], [3.382, 9.638, 14.434], [5.96, 3.406, 18.371], [9.534, 7.015, 22.288], [8.283, 0.008, 20.707], [1.057, 1.448, 16.093], [9.814, 0.574, 17.934], [0.463, 9.002, 13.738], [1.053, 7.168, 18.004], [3.029, 3.517, 20.704], [9.539, 0.012, 22.287], [8.243, 5.267, 22.661], [8.246, 1.767, 22.662], [2.976, 0.781, 15.48], [2.989, 5.271, 22.657], [7.995, 7.294, 12.653], [0.582, 4.046, 14.806], [6.87, 8.765, 21.191], [3.025, 7.024, 20.702], [0.504, 3.517, 20.895], [2.993, 1.768, 22.656], [4.282, 7.016, 22.286], [5.433, 1.764, 22.714], [4.362, 7.012, 18.521], [3.922, 0.174, 17.098], [8.243, 8.764, 22.664], [9.497, 4.584, 16.096], [0.287, 3.202, 12.289], [1.772, 7.113, 14.498], [8.528, 3.416, 14.746], [0.485, 7.892, 14.84], [9.385, 6.707, 13.058], [5.959, 3.922, 14.113], [6.854, 6.784, 16.082], [0.582, 8.463, 16.241], [4.61, 8.863, 19.127], [7.034, 8.131, 13.472], [9.741, 7.014, 14.57]]}, "structure_after_r2SCAN": {"cell_angstrom": [10.5, 10.5, 28.0], "elements": "O Si Si Si O O O Si O O O Si Si O Si O Si Si Si O Si O O Si O O O Si Si O O O O O Si O O Si O O Si O O O O Si O O Si O O O O Si O Si O O O Si Si O O Si O O O O O O O O Hf O O Hf O O O O Hf O O Hf Hf O Hf O O O Hf O Hf O O O O O Hf O Hf O O O Hf O O Hf O O Hf Hf O O Hf O O O O Hf Hf O O O O Hf O Hf O O Hf O O O Hf O O O Hf O Hf O O Hf O O O P Be O Be O O P O", "tags": "11100011111001000110111001011001110001011000001100101011000001110010000121212211121221122211111221212111221211112122221122111122221211222222112111111111111", "positions_angstrom": [[10.42, 5.801, 12.25], [4.522, 2.998, 11.044], [6.62, 6.999, 9.246], [1.159, 3.825, 6.075], [6.919, 7.622, 6.09], [6.469, 1.469, 6.312], [10.398, 4.25, 10.036], [10.07, 4.389, 11.626], [7.016, 1.207, 14.074], [7.599, 0.799, 11.381], [4.412, 9.77, 11.328], [8.874, 3.632, 6.4], [10.361, 4.846, 8.576], [4.277, 2.067, 14.84], [3.841, 4.795, 5.879], [1.033, 4.197, 7.662], [7.846, 0.888, 6.989], [8.318, 1.293, 9.987], [3.562, 0.056, 10.183], [4.77, 3.497, 5.48], [7.435, 4.114, 10.553], [9.88, 0.817, 10.169], [9.463, 0.68, 13.296], [8.081, 8.376, 6.974], [1.217, 0.791, 8.312], [8.433, 4.271, 11.799], [1.856, 8.238, 7.492], [7.179, 2.63, 14.867], [0.563, 10.462, 9.511], [8.982, 2.022, 6.694], [10.392, 9.069, 8.944], [3.972, 3.132, 12.518], [5.663, 7.651, 10.379], [6.058, 3.456, 11.062], [2.26, 1.358, 7.209], [3.602, 4.779, 7.478], [3.718, 9.927, 8.702], [0.452, 1.524, 17.511], [2.317, 4.683, 5.286], [8.102, 2.874, 9.714], [4.605, 3.404, 13.998], [7.567, 8.204, 8.534], [1.594, 2.268, 6.06], [10.159, 4.002, 5.449], [4.715, 6.122, 5.557], [6.066, 3.047, 6.363], [3.189, 7.758, 11.9], [4.141, 1.53, 10.436], [0.318, 7.854, 7.968], [0.245, 6.421, 8.741], [7.54, 9.374, 13.215], [8.157, 9.908, 6.433], [2.689, 3.458, 16.62], [4.162, 3.597, 8.42], [9.703, 7.382, 18.181], [4.699, 8.144, 11.568], [7.372, 3.883, 5.838], [3.384, 2.216, 8.021], [7.768, 0.681, 8.575], [3.17, 9.232, 7.326], [5.41, 7.195, 6.567], [3.878, 4.0, 9.939], [7.268, 5.591, 9.81], [7.926, 0.444, 12.962], [5.585, 6.609, 8.082], [2.811, 0.039, 6.432], [1.91, 10.293, 10.573], [9.612, 7.793, 6.847], [8.996, 4.578, 7.723], [4.389, 8.449, 6.635], [5.712, 3.369, 7.935], [5.618, 7.876, 12.893], [4.454, -0.3, 22.219], [4.394, 2.044, 18.582], [5.927, -0.299, 20.834], [4.851, 0.01, 18.774], [3.162, 8.458, 22.591], [8.447, 6.7, 20.64], [6.966, 7.574, 14.889], [8.174, 5.66, 16.522], [0.314, 2.013, 13.855], [8.45, 3.2, 20.641], [1.187, 8.59, 19.08], [4.455, 3.201, 22.222], [7.039, 4.954, 21.126], [1.898, 0.86, 13.469], [2.263, 5.03, 15.473], [5.922, 6.702, 20.832], [0.356, 1.45, 22.642], [0.355, 8.452, 22.644], [9.674, 9.282, 19.031], [0.565, 5.504, 16.69], [2.896, 3.42, 18.497], [1.563, 1.733, 18.722], [4.647, 4.6, 18.539], [3.201, -0.298, 20.633], [5.602, 8.45, 22.647], [7.632, 8.527, 19.036], [9.707, 3.2, 22.222], [6.796, 2.771, 16.46], [1.788, 4.955, 21.12], [6.669, 1.241, 19.006], [6.15, 6.817, 17.309], [3.928, 4.761, 14.494], [1.792, 1.453, 21.119], [0.671, 6.704, 20.829], [7.215, 4.798, 19.036], [7.042, 1.451, 21.127], [10.036, 2.863, 17.351], [1.812, 5.116, 19.032], [2.313, 9.398, 12.871], [7.905, 6.592, 18.424], [5.927, 3.202, 20.835], [3.052, 6.583, 17.094], [1.791, 8.453, 21.118], [0.676, -0.298, 20.828], [0.353, 4.952, 22.645], [5.6, 4.952, 22.648], [3.464, 9.522, 14.36], [6.153, 3.096, 18.34], [9.704, 6.702, 22.222], [8.453, -0.305, 20.641], [1.143, 1.172, 16.05], [9.954, 0.283, 17.904], [0.655, 8.786, 13.744], [1.199, 6.882, 17.965], [3.199, 3.203, 20.638], [9.709, -0.301, 22.221], [8.413, 4.954, 22.595], [8.416, 1.453, 22.596], [3.095, 0.643, 15.438], [3.159, 4.957, 22.591], [7.996, 7.022, 12.642], [0.73, 3.849, 14.789], [7.04, 8.451, 21.125], [3.195, 6.711, 20.636], [0.674, 3.204, 20.829], [3.163, 1.454, 22.59], [4.452, 6.703, 22.22], [5.603, 1.451, 22.648], [4.492, 6.675, 18.413], [4.054, -0.04, 17.018], [8.413, 8.451, 22.598], [9.645, 4.289, 16.07], [0.26, 3.073, 12.246], [1.827, 6.748, 14.441], [8.759, 3.033, 14.7], [0.639, 7.639, 14.803], [9.43, 6.565, 13.073], [6.216, 3.65, 14.045], [6.991, 6.548, 16.003], [0.808, 8.17, 16.22], [4.691, 8.537, 19.018], [7.07, 7.925, 13.427], [9.808, 6.904, 14.56]]}, "run_times": ["melt and quench of 2 cells with the learned potential PET-MAD, 64 runs (155 atoms): 3,953 to 5,178 s each on 4 vCPUs (AMD EPYC).", "r²SCAN relaxation, 128 runs (155 atoms): 99 to 904 s each on 16 vCPUs (AMD EPYC, Intel Xeon).", "HSE06 single point, 3 runs (155 atoms): 358 to 512 s each on 16 vCPUs (AMD EPYC)."]}